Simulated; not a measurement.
{"formula": "La2AgIn", "space_group": "P4/mmm", "property": "electric field gradients and quadrupole couplings", "method": {"name": "r²SCAN", "program": "dft", "known_error": "In our tests on 74 crystals, none a known magnet or with a U, 83 quadrupole couplings lay typically 10% from the measured ones, but small ones can be far off, and in four salts with nearly degenerate d orbitals Fe's Mössbauer splittings were mostly 1.6 to 3 times too large."}, "notes": ["The gradients are for atoms at rest. Vzz is the tensor's principal value of largest size. A coupling is the size of eQVzz/h, for the isotope's tabulated quadrupole moment Q (Stone, IAEA, INDC(NDS)-0833, 2021).", "Spin–orbit coupling is left out, which can move the gradients at and beside In. In our tests it moved some heavy elements' by next to nothing, and Bi's in Bi₂Se₃ by over half.", "The gradients are those of the magnetic state, whose order, uneven filling of the orbitals or slight distortion can give a site a gradient or an asymmetry that the structure's symmetry forbids. Where it makes a site's atoms differ, the largest is given. An NQR line leaves out the hyperfine field of that order, which would split it."], "caution": "Some of these results are doubtful; see the notes after them.", "structure": {"cell": {"a": 3.807, "c": 8.098}, "sites": [["La", "2g", 0, 0, 0.2402], ["Ag", "1c", 0.5, 0.5, 0], ["In", "1d", 0.5, 0.5, 0.5]], "relaxed_in": "r²SCAN", "starting_structure": "a guess, made by putting other elements into another crystal's structure, and relaxing or resizing it with learned potentials"}, "values": {"sites": {"La": {"Vzz_1e21_V_per_m2": -3.29, "asymmetry": 0.0, "isotope": "139La", "quadrupole_coupling_size_MHz": 16.4, "highest_NQR_line_MHz": 3.51}, "Ag": {"Vzz_1e21_V_per_m2": 1.63, "asymmetry": 0.0}, "In": {"Vzz_1e21_V_per_m2": -10.0, "asymmetry": 0.0, "Vzz_axis": "along c", "isotope": "115In", "quadrupole_coupling_size_MHz": 187, "highest_NQR_line_MHz": 31.2}}}, "ground_state": {"method": "r²SCAN", "program": "dft", "energy_above_hull_meV_per_atom": 18, "magnetic_order": "ferromagnetic", "kind_of_order_is_decided_in_this_method": false}, "notes_on_the_results": {"notes": ["By Löwdin's projections, In's p orbital along the axis of Vzz holds 0.87 electrons, and the two across it 0.68 each on average. These counts move charge from anions to cations, so they compare only between sites with like neighbours, and to about 0.03 electron. In our tests an imbalance of under 0.2 electron followed the gradient poorly.", "At La and Ag, a coarser mesh of k-points may change the gradient by up to a quarter, or by 0.04 × 10²¹ V/m² where it is small.", "The remaining notes are on the crystal's structure and ground state.", "Learned potentials relaxed some other structures of this formula and put them higher, and DFT didn't calculate them, so one may still be lower.", "The magnetic order is undecided, since the lowest states are too close to rank with confidence. DFT often gives a metal weak moments that the real one lacks, so this one's may not be real."]}, "run_times": {"this_property": ["r²SCAN single point with electric field gradients, 2 runs (4 atoms, spin-polarised): 32 s (3,150 k-points) and 1.8 min (8,712 k-points) on 16 vCPUs (AMD EPYC).", "r²SCAN single point (4 atoms, 1,800 k-points, spin-polarised): 96 s on 4 vCPUs (AMD EPYC).", "Together these used 43 vCPU-minutes."]}}